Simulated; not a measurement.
{"formula": "PtAgAu2", "space_group": "P4/mmm", "property": "Mössbauer parameters", "of": {"nucleus": "197Au"}, "method": {"name": "r²SCAN", "program": "dft", "known_error": "Those of linear gold(I) were 11 to 38% too small, and those of square-planar gold(III) up to 1.9 mm/s off, most of all where the measured one is near zero."}, "notes": ["Spin–orbit coupling is left out, which can move the gradients at and beside Pt and Au. In our tests it moved some heavy elements' by next to nothing, and Bi's in Bi₂Se₃ by over half.", "Where the asymmetry is near 1, the signs and Vzz's axis say little."], "structure": {"cell": {"a": 4.132, "c": 3.936}, "sites": [["Pt", "1a", 0, 0, 0], ["Ag", "1c", 0.5, 0.5, 0], ["Au", "2e", 0, 0.5, 0.5]], "relaxed_in": "r²SCAN", "starting_structure": "a calculated one from the Alexandria database"}, "values": {"sites": {"Au": {"isomer_shift_mm_per_s": null, "quadrupole_splitting_mm_per_s": 1.09, "Vzz_1e21_V_per_m2": 9.09, "asymmetry": 0.91, "Vzz_axis": "at right angles to c"}}}, "ground_state": {"method": "r²SCAN", "program": "dft", "energy_above_hull_meV_per_atom": 25, "magnetic_order": "none"}, "notes_on_the_results": {"notes": ["The parameters are for atoms at rest. Velocities are for the γ ray of 77.3 keV. The splitting has the sign of eQVzz, for the ground level's tabulated quadrupole moment Q of +547 mb (Stone, IAEA, INDC(NDS)-0833, 2021).", "At Au the isomer shift comes out as +0.13 mm/s.", "By Löwdin's projections in the DFT code, Au's d orbitals hold 9.75 electrons, and dxy + dx²−y² − (dxz + dyz)/2 − dz² is −0.02, with z along the axis of Vzz. These counts move charge from anions to cations, so they compare only between sites with like neighbours, and to about 0.03 electron. A positive imbalance makes Vzz more positive, but uneven p orbitals, which aren't counted, often outweigh it.", "The isomer shift is against a source in Pt, from the density at the nucleus by a straight line that is fitted to the measured shifts of 12 sites. It misses those by nearly a fifth of their range, so the shift isn't given as a value."]}, "run_times": {"this_property": ["r²SCAN single point with electric field gradients (4 atoms, 14,440 k-points): 1.8 min on 4 vCPUs (Intel Xeon).", "r²SCAN single point with electric field gradients on a coarser k-mesh as a check (4 atoms, 5,600 k-points): 29 s on 4 vCPUs (Intel Xeon).", "r²SCAN single point (4 atoms, 3,168 k-points): 33 s on 4 vCPUs (Intel Xeon).", "Together these used 11 vCPU-minutes."]}}